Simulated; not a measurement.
{"formula": "KPbFe2Br8", "space_group": "C2/m", "property": "magnetic ground state among collinear orders", "method": {"name": "r²SCAN+U+rVV10 (U = 2.5 eV on Fe)", "program": "dft", "known_error": "On oxides and halides with a U in our tests, it told rightly whether a magnet has a net moment or is an antiferromagnet in 158 of 184, missed measured ordered moments by 0.3 μB on average, and gave an order to 10 of 11 that really have none. Its competing phases and elements may have used any of our builds. Put on one zero, their energies agreed within 0.13 meV per atom in nine of ten, but about one magnetic run in fifty ended in another state."}, "notes": ["The moments are spins alone, and a site's is that within a sphere whose radius is about 0.4 of its atom's shortest bond.", "A label such as Br1 counts that element's sites, in the structure's order.", "The values with spin–orbit coupling rest on a further run, with no atom moved and the spins started along c. All the others leave it out.", "In our tests on five chlorides and bromides, the gap in r²SCAN with a U was up to 1.5 eV too narrow."], "caution": "Some of these results are doubtful; see the notes after them.", "values": {"magnetic_order": "antiferromagnetic", "kind_of_order_is_decided_in_this_method": true, "net_moment_μB_per_formula_unit": 0.0, "site_moments_μB": {"Fe": [3.72, -3.72], "Br1": [0.07, -0.07], "Br2": [0.09, -0.09], "Br3": [0.07, -0.07]}, "with_spin_orbit": {"sizes_of_spin_moments_μB": {"Fe": 3.72}}, "without_it_on_the_same_k_points": {"sizes_of_spin_moments_μB": {"Fe": 3.72}}, "list_of_orders": [{"order": "the ground state's order (spins opposed in all of the Fe–Fe pairs at 5.39 Å, none at 5.43 Å and half at 6.63 Å)", "energy_meV_per_magnetic_atom": -1.9}, {"order": "spins opposed in none of the Fe–Fe pairs at 5.39 Å, none at 5.43 Å and half at 6.63 Å", "energy_meV_per_magnetic_atom": -1.9}, {"order": "spins opposed in all of the Fe–Fe pairs at 5.39 Å, all at 5.43 Å and half at 6.63 Å", "energy_meV_per_magnetic_atom": -0.9}, {"order": "spins opposed in half of the Fe–Fe pairs at 5.39 Å, none at 5.43 Å and 3/4 at 6.63 Å", "energy_meV_per_magnetic_atom": -0.8}, {"order": "parallel spins", "energy_meV_per_magnetic_atom": 0}]}, "structure": {"cell": {"a": 10.715, "b": 7.81, "c": 9.831, "beta": 95.79}, "sites": [["K", "2a", 0, 0, 0], ["Pb", "2c", 0, 0, 0.5], ["Fe", "4i", 0.3939, 0, 0.7339], ["Br", "4i", 0.2798, 0, 0.5097], ["Br", "4i", 0.304, 0, 0.9429], ["Br", "8j", 0.0313, 0.2514, 0.7351]], "relaxed_in": "r²SCAN+U+rVV10 (U = 2.5 eV on Fe)", "starting_structure": "a calculated one from the Alexandria database"}, "ground_state": {"method": "r²SCAN+U+rVV10", "program": "dft", "energy_above_hull_meV_per_atom": 95}, "notes_on_the_results": {"notes": ["By their coarse meshes of k-points, the list's energies can be several meV off.", "Spins are parallel out to 5.33 Å, and opposed in all of the Fe–Fe pairs at 5.49 Å and in half at 6.56 Å. The spins form (1 1 −1) layers 1.7 to 3.7 Å apart, two up and two down.", "This is the lowest state found from 19 collinear starts. The list's distances and energies, per Fe, are from rougher runs with fewer k-points, on the structure relaxed from parallel spins. With the two compared states relaxed and with the full k-points, this state lies 9.9 meV per Fe below parallel spins. The list leaves out further states, from −0.5 up.", "The electrons with a U may settle in several states, and this is the lowest that a search found in this cell."]}}